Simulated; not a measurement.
{"formula": "LaY4S6", "space_group": "Cmcm", "property": "plasma frequency and Fermi velocity", "method": {"name": "r²SCAN", "program": "The DFT code and BoltzTraP2 26.3.1", "known_error": "In our tests on 28 metals, its plasma frequencies missed the measured ones by 13% in the median and were mostly too high, most of all in the magnets Fe and FeSn, at 1.7 and 2.6 times the measured."}, "notes": ["BoltzTraP2 interpolated the bands from 226 irreducible k-points. The sums over the Fermi surface are at 300 K, without spin–orbit coupling. The plasma frequency is Drude's, unscreened. All electrons are taken to have one mean free path λ, which isn't calculated. Correlations that make electrons heavier are left out."], "structure": {"cell": {"a": 3.914, "b": 12.897, "c": 19.899}, "sites": [["La", "4c", 0, 0.1563, 0.25], ["Y", "8f", 0, 0.0927, 0.6261], ["Y", "8f", 0, 0.3604, 0.5401], ["S", "4a", 0, 0, 0], ["S", "4c", 0, 0.8187, 0.25], ["S", "8f", 0, 0.2684, 0.0885], ["S", "8f", 0, 0.4544, 0.664]], "relaxed_in": "r²SCAN", "starting_structure": "a calculated one from the Alexandria database"}, "values": {"plasma_frequency_eV": 3.27, "rms_fermi_velocity_1e5_m_per_s": 5.46, "resistivity_times_mean_free_path_1e-16_ohm_m2": 26.5, "lowest_plasma_frequency_eV": 1.31, "highest_plasma_frequency_eV": 3.98, "resistivity_times_mean_free_path_along_best_axis_1e-16_ohm_m2": 18.4, "resistivity_times_mean_free_path_along_worst_axis_1e-16_ohm_m2": 129}, "ground_state": {"method": "r²SCAN", "program": "dft", "energy_above_hull_meV_per_atom": 14, "magnetic_order": "none"}, "notes_on_the_results": {"notes": ["The plasma frequency is 3.98 eV along b, 3.81 along a and 1.31 along c, with a root mean square of 3.27. On their own k-mesh, these sums have 0.31 states per eV and atom at the Fermi level.", "The resistivity times λ is 18.4 × 10⁻¹⁶ Ω m² along b, 19.6 along a and 129 along c, with a harmonic mean of 26.5."]}, "run_times": {"this_property": ["r²SCAN single point with band energies, 5 runs (22 atoms, 80 k-points): from 15 s (bands at 44 k-points) to 50 s (bands at 320 k-points) on 16 vCPUs (AMD EPYC), summing to 3.0 min.", "BoltzTraP2, band interpolation and Boltzmann transport, 3 runs (22 atoms, 8 bands): from 3 s (44 irreducible k-points) to 3 s (226 irreducible k-points) on 4 vCPUs (Intel Xeon), summing to 9 s.", "Together these used 49 vCPU-minutes."]}}